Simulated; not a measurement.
{"formula": "Ba2NiCu", "space_group": "R3m", "property": "one free layer's structure and bands, and the energy to peel it off the crystal", "method": {"name": "r²SCAN+rVV10", "program": "dft", "known_error": "Layers with moments or a Hubbard U are all but untested against measurement, and in our tests of r²SCAN+rVV10 on others its exfoliation energies lay within the wide scatter of measurements for three crystals and 35% under the one measurement for a fourth, and of gapless layers only graphene has been compared, whose work function it put 0.3 eV too low."}, "notes": ["The layer's values leave out spin–orbit coupling.", "r²SCAN can give a metal moments that the real one lacks, so the layer's may be false, and so may the bands that it has with them.", "The layer was relaxed with about 14 Å of vacuum between its images, keeping its symmetry, and wasn't tested for distortions or unstable vibrations. Its cell is converged to about 0.3% by its stress, with any steps made between relaxations in fixed cells.", "The space group and the ground state are the bulk crystal's, as are the sizes of the errors in the later notes, though their warnings about the method hold for the layer too."], "caution": "Some of these results are doubtful; see the notes after them.", "values": {"exfoliation_energy_meV_per_Å2": 37.3, "exfoliation_energy_meV_per_atom": 150, "layer_band_gap_eV": 0.0, "layer_states_at_fermi_level_per_eV_per_atom": 0.86, "layer_work_function_eV": 2.66, "layer_magnetic_order": "ferromagnetic", "layer_net_moment_μB_per_formula_unit": 0.73, "layer_thickness_between_outermost_nuclei_Å": 4.02, "layer_strain_when_freed_percent": 0.3, "layer_spacing_in_the_crystal_Å": 8.32, "shortest_contact_between_layers_Å": 4.91}, "structure": {"free_layer": {"layer_group_in_its_standard_setting": "p-6m2", "cell": {"a": 4.319, "b": 4.319, "gamma": 120.0}, "columns": ["element", "x", "y", "height_Å"], "atoms": [["Ba", 0.0, 0.0, -2.01], ["Ba", 0.0, 0.0, 2.01], ["Ni", 0.3333, 0.6667, 0.0], ["Cu", 0.6667, 0.3333, 0.0]], "relaxed_in": "r²SCAN+rVV10"}, "bulk_crystal": {"cell": {"a": 4.307, "c": 24.947}, "sites": [["Ba", "3a", 0, 0, 0], ["Ba", "3a", 0, 0, 0.1637], ["Ni", "3a", 0, 0, 0.415], ["Cu", "3a", 0, 0, 0.7486]], "relaxed_in": "r²SCAN+rVV10", "starting_structure": "a calculated one from the Alexandria database"}}, "ground_state": {"method": "r²SCAN+rVV10", "program": "dft", "energy_above_hull_meV_per_atom": 36, "magnetic_order": "none"}, "notes_on_the_results": {"notes": ["Those differ slightly, which adds to the error of any difference between the runs, and can by itself fail a check.", "Unlike the crystal, the free layer has moments, from a start with parallel spins, which alone was tried.", "The shortest contact between the crystal's layers is Ba–Ba, which may be partly a chemical bond, unlike those in the van der Waals crystals of our tests."]}, "run_times": {"this_property": ["r²SCAN+rVV10 single point (4 atoms, 1,352 k-points): 60 s on 4 vCPUs (AMD EPYC).", "r²SCAN+rVV10 single point (4 atoms, 1,352 k-points): 33 s on 16 vCPUs (AMD EPYC).", "r²SCAN+rVV10 single point, 4 runs (4 atoms, 169 k-points, cell with vacuum): from 27 s to 95 s (spin-polarised) on 4 vCPUs (AMD EPYC), summing to 4.8 min.", "r²SCAN+rVV10 relaxation in a fixed cell, 3 runs (4 atoms, 169 k-points, spin-polarised, cell with vacuum): from 49 s to 59 s (both of those: 3 steps) on 16 vCPUs (AMD EPYC), summing to 2.8 min.", "r²SCAN+rVV10 single point with band energies (4 atoms, 169 k-points, bands at 90 k-points, spin-polarised, cell with vacuum): 52 s on 16 vCPUs (AMD EPYC).", "Together these used 90 vCPU-minutes."]}}